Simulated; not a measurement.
{"formula": "Eu3Ga2P4", "space_group": "C2/c", "property": "magnetic moments under pressure", "method": {"name": "r²SCAN, from cells of slightly less and more volume with the shape and atoms relaxed, at 0 K", "program": "dft", "known_error": "In our tests of r²SCAN on three strongly magnetic metals, the net moment's fall with pressure was within 12% of the measured one in two of them, but three times too small in YFe₂, and in 29 crystals whose d ln m/d ln V was 1 or more, another meta-GGA found no magnetic order in half, and typically differed by a factor of two in the rest."}, "notes": ["The remaining notes are on the crystal's structure and ground state.", "r²SCAN can make the volume of a compound of divalent Eu 5% too small.", "r²SCAN can choose the wrong magnetic order in a metal."], "caution": "The crystal's structure or ground state is in some doubt; see the notes after the results.", "values": {"log_moment_slope_with_log_volume": 0.0, "hydrostatic_bulk_modulus_GPa": 55.7}, "structure": {"cell": {"a": 12.906, "b": 10.056, "c": 6.53, "beta": 90.76}, "sites": [["Eu", "4e", 0, 0.1005, 0.25], ["Eu", "8f", 0.1212, 0.373, 0.9688], ["Ga", "8f", 0.2033, 0.1215, 0.5887], ["P", "8f", 0.116, 0.3253, 0.4769], ["P", "8f", 0.1558, 0.0855, 0.9339]], "relaxed_in": "r²SCAN", "starting_structure": "a measured one from the Crystallography Open Database"}, "ground_state": {"method": "r²SCAN", "program": "dft", "energy_above_hull_meV_per_atom": 5, "magnetic_order": "ferromagnetic"}, "notes_on_the_results": {"notes": ["With 2% less and more volume (steps of 0.02 in ln V), and the shape and atoms relaxed, in the same magnetic order, the pressure changes by +1.16 and −1.07 GPa, which is a bulk modulus of 55.7 GPa. Each 1% of volume changes a by 0.29%, b by 0.26% and c by 0.45%, and the angles too.", "The integral of the spin density's size, which is 2.39 μB per atom, changes by −0.01% when squeezed and by +0.01% when stretched, so d ln m/d ln V is 0.00. The net moment doesn't change.", "The remaining notes are on the crystal's structure and ground state.", "The crystal lies 5 meV per atom above another structure of this formula, one built by analogy with a form of Eu₃In₂P₄, in space group Pnnm.", "r²SCAN puts europium's filled 4f states too high, which often closes a gap, and then makes its magnetic order unreliable. In that functional the crystal's electrons nearly fill whole bands, so the real one may well be a semiconductor."]}, "run_times": {"this_property": ["r²SCAN relaxation in a fixed cell, 7 runs (18 atoms, 200 k-points, spin-polarised): from 88 s (3 steps) to 1.9 min (4 steps) on 16 vCPUs (AMD EPYC), summing to 12 min."]}}